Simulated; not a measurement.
{"formula": "Sr3Mn2RhO9", "space_group": "P-3m1", "property": "orbital make-up of the electronic states", "method": {"name": "r²SCAN+U (U = 1.7 eV on Mn), with Löwdin's projections of the states", "program": "our DFT code", "known_error": "In our tests on eleven compounds of Cr to Ni, VASP's U, which acts on other orbitals than our DFT code's, gave the d states 1 to 9 points more of the valence edge, in one made the lowest empty state another band's, and moved the d states' centre up by up to 0.4 eV and the anion's p down by up to 0.6 in the five where those were compared, while another choice of orbitals often changes a share by 10 to 60% of itself."}, "notes": ["Our DFT code projects the states on free atoms' orbitals, made orthogonal by Löwdin's method, and our own script averages over energy, so counts and shares are approximate.", "A shell's centre is the mean energy of the middle 80% of its filled states, over all its element's atoms, and its marks are the means around their 10% and 90% points. Its count includes its share of the bonds, so a formally empty shell has one too.", "What a shell has below the lowest energy that is counted, as in the 2s bands of N, O and F, is left out, so its count can be short.", "Energies are from the Fermi level, and states are counted down to −12 eV. A shell may have gaps between its marks, so its centre is a mean and needn't be a level. Weight in a distant band can pull a mark far out, and the centre too.", "The U lowers the filled states of the shell that it acts on and raises the empty ones, so these figures depend on its size.", "Densities of states are of both spins, and are converged to about 5%, except beside narrow peaks and in dips. Those at the Fermi level are averaged over about 0.1 eV, so beside a steep edge they take in its tail.", "The rest of the states lies in shells that aren't named, such as most elements' outer s, or in no orbital, as between the atoms. Most metals' empty p shells aren't projected on, so their neighbours' counts and shares take in part of that weight.", "The empty d shell of Sr is projected on for the shares, and not for the counts.", "The d shell of Sr is wide enough to take in part of the neighbours' states, so its weight at the Fermi level can be too high.", "The remaining notes are on the crystal's structure and ground state.", "r²SCAN+U can choose the wrong magnetic order, or give one to a crystal that really has none."], "caution": "The crystal's structure or ground state is in some doubt; see the notes after the results.", "values": {"filled_shells": {"Mn 3d": {"electrons_per_atom": 4.8, "centre_eV": -4.51, "lower_mark_eV": -6.2, "upper_mark_eV": -1.4}, "Rh 4d": {"electrons_per_atom": 6.8, "centre_eV": -4.09, "lower_mark_eV": -6.7, "upper_mark_eV": -0.4}, "O 2p": {"electrons_per_atom": 5.1, "centre_eV": -3.17, "lower_mark_eV": -6.0, "upper_mark_eV": -1.1}}, "states_at_the_fermi_level_per_eV_per_atom": 0.25, "mean_states_per_eV_per_atom_in_ranges_from_the_fermi_level": {"−1.5 to 0 eV": 0.52, "−0.3 to 0 eV": 0.23, "0 to 0.3 eV": 0.38, "0 to 1.5 eV": 0.15}, "shares_at_the_fermi_level_percent": {"O 2p": 41, "Rh 4d": 37, "Mn 3d": 16, "Sr 4d": 2, "the rest": 4}, "states_at_the_fermi_level_per_eV_per_atom_of_its_element": {"Sr 4d": 0.025, "Mn 3d": 0.3, "Rh 4d": 1.38, "O 2p": 0.17}}, "structure": {"cell": {"a": 5.45, "c": 6.689}, "sites": [["Sr", "1a", 0, 0, 0], ["Sr", "2d", "1/3", "2/3", 0.3311], ["Mn", "2d", "1/3", "2/3", 0.8385], ["Rh", "1b", 0, 0, 0.5], ["O", "3e", 0.5, 0, 0], ["O", "6i", 0.1699, 0.8301, 0.6702]], "relaxed_in": "r²SCAN+U (U = 1.7 eV on Mn)", "starting_structure": "a calculated one from the Alexandria database"}, "ground_state": {"method": "r²SCAN+U", "program": "our DFT code", "energy_above_hull_meV_per_atom": 56, "magnetic_order": "ferromagnetic"}, "notes_on_the_results": {"notes": ["Within 1.5 eV of the Fermi level the density of states, per eV and atom and averaged over about 0.1 eV, is highest (1.04) at the lower end of that range. Within 1.5 eV of the Fermi level it is lowest (0.043) at +1.20 eV.", "The remaining notes are on the crystal's structure and ground state.", "The electrons with a U may settle in several states, and this is the lowest that a search found in this cell.", "The crystal comes out as a metal with its U, which suits insulators: a U favours moments, and an order of charges or orbitals that would open a gap can be missed.", "The ground state leaves out spin–orbit coupling, which is strong on Rh, and can change or remove the moments, and with them the order and any gap."]}, "run_times": {"this_property": ["Our DFT code, r²SCAN+U single point with density of states, 2 runs (15 atoms, 384 k-points, 1,960-point k-mesh for the density of states, spin-polarised): 49 to 65 s each on 16 vCPUs (AMD EPYC).", "Of these, the runs added for the analysis of the shells (methods run: r²SCAN+U) used 13 vCPU-minutes.", "Of these, the runs added for the analysis of the Fermi level (methods run: r²SCAN+U) used 17 vCPU-minutes.", "A calculation may also rest on runs that weren't added for it."]}}